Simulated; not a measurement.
{"formula": "Ga2SbP", "space_group": "I-42d", "property": "piezoelectric response", "method": {"name": "r²SCAN, from the Berry phases and stresses of strained cells, the Born charges and the vibrations at Γ, at 0 K", "program": "dft", "known_error": "In our tests of r²SCAN on three crystals like wurtzite, d₃₃ was 2 to 20% from the measured one, and a soft crystal's coefficients, or those whose electrons' and atoms' parts largely cancel, can be much further off."}, "notes": ["The coefficients are the independent ones of one domain, in Voigt's notation, with x along a and y in the plane of a and b. e is for a held strain, and d for a free crystal.", "The values leave out spin–orbit coupling.", "The remaining notes are on the crystal's structure and ground state.", "The gap in r²SCAN is typically 20 to 30% too narrow, by our tests.", "With spin–orbit coupling a gap in r²SCAN is usually too narrow, so it needn't be nearer the real one than the gap without."], "caution": "Some of these results are doubtful; see the notes after them.", "values": {"largest_longitudinal_e_C_per_m2": 0.26, "largest_longitudinal_d_pC_per_N": 2.3, "largest_shear_d_pC_per_N": 4.2, "size_of_hydrostatic_d_pC_per_N": 0.0, "largest_longitudinal_g_mV_m_per_N": 18.7, "largest_thickness_coupling_k2_percent": 0.4, "largest_shear_thickness_coupling_k2_percent": 0.8, "largest_clamped_film_e31f_C_per_m2": 0.23, "largest_harvesting_figure_GPa": 0.4, "e_C_per_m2": {"e14": 0.23, "e36": 0.23}, "d_pC_per_N": {"d14": 4.0, "d36": 4.2}, "elastic_constants_GPa": {"C11": 112, "C12": 46.2, "C13": 47.5, "C33": 109, "C44": 57.1, "C66": 55.6}}, "structure": {"cell": {"a": 5.795, "c": 11.494}, "sites": [["Ga", "8d", 0.2872, 0.25, 0.125], ["Sb", "4a", 0, 0, 0], ["P", "4b", 0, 0, 0.5]], "relaxed_in": "r²SCAN", "starting_structure": "a calculated one from the Alexandria database"}, "ground_state": {"method": "r²SCAN", "program": "dft", "energy_above_hull_meV_per_atom": 37, "magnetic_order": "none"}, "notes_on_the_results": {"notes": ["The longitudinal e is largest in size along (x, y, z) = (0.58, 0.58, 0.58), at +0.26 C/m². Of that, +0.82 comes from the electrons with the atoms held, and −0.56 from the atoms' shifts.", "A plate's most nearly longitudinal thickness vibration has a coupling k² of up to 0.4%, with the plate's normal along (x, y, z) = (0.58, 0.58, 0.58). Along it, the static permittivity with the cell held is 14.0, and the stiffness against stretching is 144 GPa. A shear thickness vibration's k² is up to 0.8%, with the normal along (x, y, z) = (0.71, 0.00, 0.70). Its motion is along (x, y, z) = (0.00, 1.00, 0.00), with an e of 0.23 C/m² in size and a stiffness at zero field of 56.3 GPa. The static permittivity along that normal is 14.0.", "In a film that its substrate holds in the plane, the transverse coefficient e₃₁,f, which is the charge on its faces for a stretch in the plane, is up to 0.23 C/m² in size, with the film's normal along c. With that normal, e₃₁,f is −0.23 C/m² for a stretch along (x, y, z) = (0.71, −0.71, 0.00), against +0.23 for one across that. Of the −0.23, −0.68 comes from the electrons with the atoms held, and +0.45 from the atoms' shifts, to which the vibration at 348 cm⁻¹ (75% P and 25% Ga, by kinetic energy) gives +0.31. The harvesting figure e₃₁,f²/ε is up to 0.4 GPa, with the normal along c, where the film's relative permittivity is 14.0.", "In size, the largest longitudinal d is 2.3 pC/N, along (x, y, z) = (0.58, 0.58, 0.58). The largest voltage coefficient g of a plate with electrodes on its faces, which is d over the free crystal's permittivity, both along its normal, is 18.7 mV m/N, along (x, y, z) = (0.58, 0.58, 0.58). The largest shear coefficient of any cut is 4.2 pC/N in size, with the field along c, and the shear in the plane normal to the field. The crystal isn't polar, so an equal pressure on all sides gives no polarisation.", "The electrons' and the atoms' parts largely cancel, so e and the figures that follow from it are rough."]}, "run_times": {"this_property": ["r²SCAN DFPT Γ-point phonons, permittivity and Born charges with their ground state (8 atoms, 147 k-points, 9×9×9 k-mesh for the density and further k-points of its own for the field's response): 66 s on 16 vCPUs (AMD EPYC).", "r²SCAN single point with Berry-phase polarisation, 5 runs (8 atoms, 6×6×6 k-mesh): 44 to 85 s each on 4 vCPUs (AMD EPYC), summing to 4.9 min.", "Together these used 37 vCPU-minutes."]}}